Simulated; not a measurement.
{"material": "amorphous SiO₂/largely crystalline HfO₂ with an oxide layer of 50% Ho and 50% Lu", "family": "dipole layers between amorphous silica and largely crystalline hafnia", "design": {"dopant": "Lu", "codopant": "Ho", "share": 50}, "added_cations_1e14_per_cm2": {"Ho": 3.63, "Lu": 3.63}, "method": "Learned potentials made this structure. NEP89 quenched the two films, and PET-MAD relaxed them, and then, with every mass set to 25 u, melted the middle of the stack at 5000 K, held it at 3200 K for 4.5 ps, cooled it to 1400 K in 9 ps and then to 100 K, and relaxed it. r²SCAN in our DFT code at 500 eV (PAW, Γ point, dipole correction) then relaxed it for up to 12 steps, towards 0.12 eV/Å. Atoms tagged 0 stayed where the potentials put them, and those tagged 2 moved as one body. The undoped stacks' and crystalline oxides' values were calculated beforehand in our DFT code, with the same PAW files. A threshold shift is the vacuum step of a blank, which is the same stack with a layer of HfO₂, less this stack's. The learned potential is poor for open 4f shells, so it melted Y in place of Ho, and only the DFT relaxation tells the two apart. There Ho is trivalent, with its 4f electrons held in the core, so their levels are left out of the gap.", "check_against_measurements": "This method missed its check: for six elements, differences between mean shifts were 0.32 V off, where 0.25 was allowed and predicting no change gives 0.44. That supports a large change's direction, and not its size. The other quantities are unchecked. No measured shift was compared for Ho. No measured shift was compared for Lu.", "limits": "There is no silicon channel, gate metal or fixed charge, and the layer was put at the interface by hand. The potentials have no explicit long-range electrostatics. PET-MAD's energies favour large dipoles more than r²SCAN's do, so it probably exaggerates differences between layers. The slab's free faces can set its gap. The melt's height is fixed by an assumed volume for each oxide, which the added thickness mostly repeats.", "note": "This is one small glass. Its step scatters from glass to glass by 0.6 to 1.2 V, depending on the layer, so only the mean of many is a prediction. A state's shares are as our DFT code divides it among the atoms, and another division would give other shares.", "caution": "Some of these results are doubtful; see the notes after them.", "zero_of_the_shifts": "The blank only adds HfO₂ to HfO₂, which should shift nothing, yet its vacuum step lies 0.26 ± 0.05 V from that of the stack with no layer, for an unknown cause. So the zero of these shifts is unsure by about that much, and those from the blank were mostly more negative than the measured ones. This layer's mean shift is negative from the blank and positive from the stack with no layer, so the calculation doesn't show which way it moves a threshold.", "threshold_shift_of_all_cells_V": {"mean": -0.219, "standard_error": 0.072, "cells": 128, "mean_from_the_stack_with_no_layer": 0.046}, "r2SCAN": {"vacuum_step_hafnia_less_silica_eV": -0.356, "slab_gap_eV": 3.34, "highest_filled_state_shares": {"O": 0.92, "Si": 0.01, "Hf": 0.0, "Ho": 0.03, "Lu": 0.04}, "lowest_empty_state_shares": {"O": 0.6, "Si": 0.37, "Hf": 0.01, "Ho": 0.0, "Lu": 0.02}, "threshold_shift_V": -1.137, "largest_force_left_eV_per_angstrom": 0.177, "dopants": {"Ho": {"effective_coordination_number": 5.72, "oxygen_bond_angstrom": 2.244, "share_of_its_oxygens_on_Si": 0.28, "share_of_its_oxygens_on_Hf": 0.64}, "Lu": {"effective_coordination_number": 4.97, "oxygen_bond_angstrom": 2.207, "share_of_its_oxygens_on_Si": 0.5, "share_of_its_oxygens_on_Hf": 0.39}}, "Si_O_Si_bridges": 44, "oxygens_on_one_Si": 8, "O_O_bonds": 0}, "HSE06_on_that_structure": {"vacuum_step_hafnia_less_silica_eV": -0.398, "slab_gap_eV": 4.32}, "structure_from_the_learned_potentials": {"cell_angstrom": [10.5, 10.5, 29.0], "elements": "O Si Si O O Si Si O O Si O O Si O O O O O Si O O O O O O O O O Si O O Si O O O Si Si O O O Si O O O Si O O Si O O Si Si Si O Si O O O O Si O O Si Si Si O Si Si O O O O Hf Hf O Hf Hf O O O Hf Hf O O O O O O O O O O Hf O O O Hf Hf Hf O O O O O O Hf O Hf O O O O O O O O O Hf Hf Hf O O O Hf O O O Hf O O Hf Hf Hf O O Hf O O Hf O O Hf O Hf Ho Lu O O Ho O O Ho O O Lu O Ho O O Lu Lu O O O", "tags": "10001011111010010011000010101010111011110000100001011100011010100010011012111211221212221212222112122111222112121122222121111112121121222211112211111111111111111111", "positions_angstrom": [[9.959, 0.139, 9.748], [2.773, 7.508, 6.046], [5.548, 6.995, 6.85], [3.584, 1.217, 7.791], [4.277, 10.393, 10.025], [3.217, 6.475, 8.556], [10.233, 5.266, 10.666], [10.036, 1.606, 15.809], [3.222, 0.075, 12.42], [4.568, 10.121, 11.618], [7.742, 2.628, 9.149], [2.497, 7.604, 7.645], [2.121, 1.234, 12.715], [8.548, 8.969, 5.888], [0.393, 4.509, 6.624], [10.375, 9.378, 12.128], [6.854, 7.806, 7.362], [10.115, 5.268, 8.987], [5.001, 0.886, 8.963], [4.578, 8.495, 11.769], [9.142, 8.653, 8.458], [6.147, 5.694, 6.088], [2.276, 0.732, 5.658], [8.913, 0.657, 7.425], [1.063, 4.762, 11.346], [10.33, 0.14, 5.28], [0.925, 1.245, 11.565], [8.212, 4.478, 7.331], [10.123, 0.334, 11.336], [4.796, 1.503, 5.508], [8.924, 4.536, 11.316], [2.027, 4.667, 6.578], [3.211, 6.729, 10.146], [8.708, 0.765, 12.02], [5.142, 2.298, 9.761], [0.05, 9.358, 8.878], [6.245, 3.388, 9.343], [6.339, 10.041, 16.359], [5.93, 0.371, 12.222], [2.019, 7.724, 12.164], [6.69, 4.342, 6.789], [7.545, 0.778, 5.164], [4.416, 7.71, 5.893], [2.776, 3.269, 6.168], [7.22, 1.306, 12.647], [5.593, 3.934, 7.931], [2.401, 5.958, 5.61], [9.656, 5.201, 7.44], [9.346, 6.672, 6.829], [7.041, 2.854, 12.223], [8.824, 0.057, 5.893], [1.032, 2.051, 15.262], [0.633, 8.06, 11.448], [0.919, 8.485, 9.901], [1.202, 10.078, 5.986], [2.55, 5.073, 8.066], [4.798, 6.534, 8.21], [10.037, 6.831, 11.42], [2.905, 2.593, 12.91], [6.364, 1.635, 5.921], [6.456, 4.567, 10.404], [6.475, 1.238, 7.504], [7.366, 4.395, 11.757], [3.366, 1.736, 6.275], [7.773, 1.135, 8.487], [0.888, 9.844, 7.576], [3.533, 7.228, 11.674], [8.456, 7.984, 7.154], [6.737, 3.186, 5.676], [1.132, 0.848, 14.028], [6.726, 0.22, 9.411], [1.851, 8.677, 5.392], [4.532, 3.002, 19.662], [4.458, 2.072, 23.41], [0.774, 1.621, 18.211], [7.901, 3.015, 19.64], [1.022, 8.4, 19.675], [2.707, 0.924, 23.834], [9.429, 9.647, 16.272], [8.103, 8.398, 14.384], [2.705, 9.989, 22.307], [6.211, 9.988, 22.305], [9.571, 4.468, 20.176], [4.458, 3.325, 21.828], [0.998, 6.941, 17.915], [6.21, 8.615, 23.775], [9.708, 8.614, 23.786], [7.969, 8.577, 21.823], [9.07, 7.07, 16.957], [2.706, 6.176, 23.835], [6.214, 9.42, 20.118], [4.458, 0.6, 22.019], [9.706, 4.734, 22.311], [7.958, 5.853, 22.015], [6.209, 0.923, 23.833], [2.635, 9.748, 20.154], [8.115, 8.341, 19.818], [4.458, 7.322, 23.407], [0.185, 8.058, 16.439], [0.95, 8.576, 21.823], [7.96, 3.327, 21.826], [9.762, 9.761, 20.057], [7.503, 6.665, 19.02], [4.424, 9.628, 18.198], [0.957, 0.604, 22.018], [2.705, 4.736, 22.313], [4.457, 5.85, 22.02], [0.922, 3.009, 19.696], [6.196, 4.417, 20.002], [6.21, 3.364, 23.781], [6.228, 1.803, 19.865], [7.96, 0.603, 22.015], [2.773, 2.003, 19.737], [9.857, 7.19, 19.878], [0.957, 3.325, 21.831], [2.704, 8.616, 23.775], [6.208, 6.175, 23.834], [7.96, 2.07, 23.408], [6.208, 4.737, 22.31], [6.198, 5.545, 18.02], [4.459, 8.575, 21.823], [6.122, 3.794, 15.572], [2.62, 7.247, 19.956], [7.469, 8.454, 16.271], [8.065, 4.318, 17.933], [4.699, 1.715, 17.834], [9.571, 1.91, 19.887], [7.96, 7.322, 23.406], [0.928, 9.51, 17.911], [9.704, 3.362, 23.785], [9.663, 0.499, 18.27], [6.162, 0.281, 18.233], [0.954, 7.323, 23.408], [2.758, 4.429, 20.2], [9.705, 6.171, 23.835], [9.708, 9.984, 22.308], [9.708, 0.919, 23.836], [0.956, 5.851, 22.019], [4.301, 8.433, 19.75], [4.458, 4.264, 17.951], [7.659, 1.249, 14.21], [9.677, 5.685, 18.501], [2.708, 3.365, 23.786], [0.957, 2.07, 23.413], [2.232, 4.583, 13.283], [4.217, 3.07, 16.12], [6.283, 6.707, 16.245], [8.834, 4.89, 14.947], [2.703, 0.566, 18.096], [7.04, 5.501, 12.869], [0.79, 4.418, 18.259], [8.212, 3.129, 15.819], [4.788, 6.804, 18.671], [3.633, 4.8, 15.08], [9.051, 6.5, 13.779], [0.952, 3.516, 14.664], [2.75, 5.674, 18.478], [7.935, 1.607, 17.886], [7.93, 9.457, 18.209], [9.362, 10.43, 14.349], [5.522, 5.571, 14.484], [3.991, 6.075, 12.691], [0.335, 7.444, 14.611], [2.408, 1.772, 16.112]]}, "structure_after_r2SCAN": {"cell_angstrom": [10.5, 10.5, 29.0], "elements": "O Si Si O O Si Si O O Si O O Si O O O O O Si O O O O O O O O O Si O O Si O O O Si Si O O O Si O O O Si O O Si O O Si Si Si O Si O O O O Si O O Si Si Si O Si Si O O O O Hf Hf O Hf Hf O O O Hf Hf O O O O O O O O O O Hf O O O Hf Hf Hf O O O O O O Hf O Hf O O O O O O O O O Hf Hf Hf O O O Hf O O O Hf O O Hf Hf Hf O O Hf O O Hf O O Hf O Hf Ho Lu O O Ho O O Ho O O Lu O Ho O O Lu Lu O O O", "tags": "10001011111010010011000010101010111011110000100001011100011010100010011012111211221212221212222112122111222112121122222121111112121121222211112211111111111111111111", "positions_angstrom": [[9.984, 0.164, 9.696], [2.773, 7.508, 6.046], [5.548, 6.995, 6.85], [3.584, 1.217, 7.791], [4.268, 10.24, 9.87], [3.217, 6.475, 8.556], [10.152, 5.262, 10.657], [9.738, 1.193, 15.514], [3.159, 0.082, 12.234], [4.474, 9.999, 11.48], [7.726, 2.627, 9.147], [2.497, 7.604, 7.645], [2.063, 1.197, 12.682], [8.548, 8.969, 5.888], [0.393, 4.509, 6.624], [10.303, 9.387, 12.039], [6.854, 7.806, 7.362], [10.115, 5.268, 8.987], [4.986, 0.836, 8.917], [4.454, 8.391, 11.74], [9.142, 8.653, 8.458], [6.147, 5.694, 6.088], [2.276, 0.732, 5.658], [8.913, 0.657, 7.425], [0.888, 4.69, 11.444], [10.33, 0.14, 5.28], [0.91, 1.324, 11.479], [8.212, 4.478, 7.331], [10.119, 0.384, 11.28], [4.796, 1.503, 5.508], [8.779, 4.636, 11.362], [2.027, 4.667, 6.578], [3.127, 6.663, 10.147], [8.658, 0.77, 11.87], [5.113, 2.232, 9.741], [0.05, 9.358, 8.878], [6.2, 3.333, 9.32], [6.164, 9.507, 15.862], [5.844, 0.239, 12.009], [1.908, 7.746, 12.156], [6.69, 4.342, 6.789], [7.545, 0.778, 5.164], [4.416, 7.71, 5.893], [2.776, 3.269, 6.168], [7.114, 1.161, 12.44], [5.593, 3.934, 7.931], [2.401, 5.958, 5.61], [9.656, 5.201, 7.44], [9.346, 6.672, 6.829], [6.927, 2.729, 12.09], [8.824, 0.057, 5.893], [0.742, 1.712, 15.125], [0.55, 8.051, 11.389], [0.934, 8.484, 9.872], [1.202, 10.078, 5.986], [2.55, 5.073, 8.066], [4.798, 6.534, 8.21], [9.964, 6.842, 11.28], [2.831, 2.505, 13.19], [6.364, 1.635, 5.921], [6.358, 4.535, 10.352], [6.475, 1.238, 7.504], [7.21, 4.295, 11.711], [3.366, 1.736, 6.275], [7.773, 1.135, 8.487], [0.888, 9.844, 7.576], [3.379, 7.151, 11.687], [8.456, 7.984, 7.154], [6.737, 3.186, 5.676], [0.987, 0.619, 13.831], [6.761, 0.194, 9.394], [1.851, 8.677, 5.392], [4.234, 2.287, 19.232], [4.151, 1.327, 22.948], [0.494, 0.829, 17.869], [7.609, 2.314, 19.213], [0.77, 7.655, 19.235], [2.4, 0.179, 23.372], [9.352, 9.1, 15.947], [8.146, 7.99, 14.004], [2.398, 9.245, 21.845], [5.904, 9.243, 21.843], [9.277, 3.771, 19.723], [4.151, 2.58, 21.366], [0.678, 6.2, 17.486], [5.903, 7.87, 23.313], [9.401, 7.869, 23.324], [7.662, 7.832, 21.361], [8.864, 6.447, 16.384], [2.399, 5.431, 23.373], [5.924, 8.684, 19.658], [4.151, -0.144, 21.557], [9.398, 3.99, 21.849], [7.65, 5.108, 21.553], [5.902, 0.178, 23.371], [2.368, 9.013, 19.7], [7.811, 7.605, 19.361], [4.15, 6.578, 22.945], [0.037, 7.387, 16.026], [0.643, 7.832, 21.361], [7.653, 2.582, 21.364], [9.462, 9.025, 19.605], [7.272, 5.946, 18.486], [4.162, 8.93, 17.719], [0.65, -0.141, 21.556], [2.398, 3.991, 21.851], [4.15, 5.105, 21.558], [0.648, 2.302, 19.258], [5.919, 3.717, 19.538], [5.902, 2.62, 23.319], [5.921, 1.084, 19.424], [7.653, -0.141, 21.553], [2.512, 1.266, 19.308], [9.564, 6.484, 19.428], [0.65, 2.581, 21.369], [2.397, 7.871, 23.313], [5.901, 5.43, 23.372], [7.653, 1.326, 22.947], [5.901, 3.992, 21.848], [5.898, 4.81, 17.524], [4.152, 7.83, 21.361], [5.832, 3.565, 15.527], [2.354, 6.499, 19.457], [7.312, 7.94, 15.847], [7.811, 3.632, 17.518], [4.436, 1.042, 17.312], [9.268, 1.214, 19.502], [7.652, 6.578, 22.944], [0.825, 8.734, 17.475], [9.396, 2.618, 23.323], [9.346, -0.196, 17.92], [5.856, -0.369, 17.769], [0.647, 6.579, 22.946], [2.419, 3.702, 19.728], [9.398, 5.426, 23.374], [9.401, 9.24, 21.847], [9.401, 0.175, 23.374], [0.648, 5.106, 21.558], [4.028, 7.712, 19.268], [4.144, 3.544, 17.602], [7.417, 0.933, 14.0], [9.388, 4.996, 18.061], [2.401, 2.62, 23.324], [0.65, 1.325, 22.951], [1.823, 4.596, 13.519], [3.885, 2.555, 15.685], [6.072, 6.32, 15.886], [8.581, 4.2, 14.488], [2.445, -0.132, 17.685], [6.756, 5.348, 12.811], [0.478, 3.679, 17.805], [7.888, 2.595, 15.529], [4.508, 6.083, 18.18], [3.298, 4.593, 15.186], [8.894, 5.946, 13.567], [0.703, 3.229, 14.675], [2.457, 4.941, 17.966], [7.652, 0.928, 17.497], [7.652, 8.764, 17.761], [9.131, 10.07, 14.106], [5.159, 5.292, 14.311], [3.718, 5.974, 12.721], [0.426, 6.434, 14.316], [2.086, 1.359, 15.972]]}, "notes_on_the_results": {"known_limit": "Where our DFT code holds a lanthanide's 4f shell in the core, it uses pslibrary's PAW files with an added f projector. That projector was set by agreement with VASP, so a repeat in VASP isn't wholly independent. "}, "run_times": ["melt and quench of 2 cells with the learned potential PET-MAD, 64 runs (164 atoms): 3,390 to 8,119 s each on 4 vCPUs (AMD EPYC).", "r²SCAN relaxation in our DFT code, 128 runs (164 atoms): 139 to 1,400 s each on 16 vCPUs (AMD EPYC, Intel Xeon).", "HSE06 single point in our DFT code, 4 runs (164 atoms): 642 to 1,086 s each on 16 vCPUs (AMD EPYC, Intel Xeon)."]}